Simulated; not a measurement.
{"material": "amorphous SiO₂/largely crystalline HfO₂ with an oxide layer of 75% Ta and 25% Be", "family": "dipole layers between amorphous silica and largely crystalline hafnia", "design": {"dopant": "Ta", "codopant": "Be", "share": 25}, "added_cations_1e14_per_cm2": {"Be": 1.81, "Ta": 5.44}, "method": "Learned potentials made this structure. NEP89 quenched the two films, and PET-MAD relaxed them, and then, with every mass set to 25 u, melted the middle of the stack at 5000 K, held it at 3200 K for 4.5 ps, cooled it to 1400 K in 9 ps and then to 100 K, and relaxed it. r²SCAN at 500 eV (PAW, Γ point, dipole correction) then relaxed it for up to 12 steps, towards 0.12 eV/Å. Atoms tagged 0 stayed where the potentials put them, and those tagged 2 moved as one body. The undoped stacks' and crystalline oxides' values were calculated beforehand in the DFT code, with the same PAW files. A threshold shift is the vacuum step of a blank, which is the same stack with a layer of HfO₂, less this stack's.", "check_against_measurements": "This method missed its check: for six elements, differences between mean shifts were 0.32 V off, where 0.25 was allowed and predicting no change gives 0.44. That supports a large change's direction, and not its size. The other quantities are unchecked. No measured shift was compared for Be.", "limits": "There is no silicon channel, gate metal or fixed charge, and the layer was put at the interface by hand. The potentials have no explicit long-range electrostatics. PET-MAD's energies favour large dipoles more than r²SCAN's do, so it probably exaggerates differences between layers. The slab's free faces can set its gap. The melt's height is fixed by an assumed volume for each oxide, which the added thickness mostly repeats.", "note": "This is one small glass. Its step scatters from glass to glass by 0.6 to 1.2 V, depending on the layer, so only the mean of many is a prediction. A state's shares are as the DFT code divides it among the atoms, and another division would give other shares.", "zero_of_the_shifts": "The blank only adds HfO₂ to HfO₂, which should shift nothing, yet its vacuum step lies 0.26 ± 0.05 V from that of the stack with no layer, for an unknown cause. So the zero of these shifts is unsure by about that much, and those from the blank were mostly more negative than the measured ones. This layer's mean shift is negative from the blank and positive from the stack with no layer, so the calculation doesn't show which way it moves a threshold.", "threshold_shift_of_all_cells_V": {"mean": -0.051, "standard_error": 0.069, "cells": 128, "mean_from_the_stack_with_no_layer": 0.214}, "r2SCAN": {"vacuum_step_hafnia_less_silica_eV": -1.713, "slab_gap_eV": 3.978, "highest_filled_state_shares": {"O": 0.94, "Si": 0.03, "Hf": 0.0, "Ta": 0.03, "Be": 0.0}, "lowest_empty_state_shares": {"O": 0.34, "Si": 0.01, "Hf": 0.07, "Ta": 0.58, "Be": 0.0}, "threshold_shift_V": 0.697, "largest_force_left_eV_per_angstrom": 0.091, "dopants": {"Be": {"effective_coordination_number": 3.19, "oxygen_bond_angstrom": 1.559, "share_of_its_oxygens_on_Si": 0.43, "share_of_its_oxygens_on_Hf": 0.43}, "Ta": {"effective_coordination_number": 5.1, "oxygen_bond_angstrom": 1.943, "share_of_its_oxygens_on_Si": 0.31, "share_of_its_oxygens_on_Hf": 0.59}}, "Si_O_Si_bridges": 42, "oxygens_on_one_Si": 12, "O_O_bonds": 0}, "structure_from_the_learned_potentials": {"cell_angstrom": [10.5, 10.5, 29.0], "elements": "O Si O O O Si Si Si Si O O Si O O O O Si O O O O O O Si O Si O O O O O Si O O O O Si O O Si O O Si O Si Si O O O Si Si Si Si O Si Si O Si O O O Si Si O O O O O O O O O O Hf O O O Hf Hf Hf O O O Hf O O O O Hf Hf Hf Hf O Hf Hf O O O O O Hf Hf O O O Hf Hf Hf O O O O O O O Hf O O O O O O O Hf O O Hf Hf Hf O O Hf O O O O Hf O O O O O O Hf O Ta O O O O O O Be O Ta O O O O Ta Ta Ta O O Ta Be O O O", "tags": "1001110111111100000110001101011101111010101110000101000111010000011100012222111221212111111121221122212122212222111211122112121221112211221122121111111111111111111111111", "positions_angstrom": [[4.214, 9.883, 12.393], [4.524, 10.298, 5.763], [1.972, 4.996, 6.309], [3.179, 10.28, 9.964], [2.107, 5.502, 10.7], [2.204, 2.45, 13.352], [3.104, 3.962, 6.879], [8.919, 4.846, 10.008], [6.188, 8.072, 10.46], [0.412, 8.189, 10.637], [9.701, 8.29, 13.208], [0.101, 8.986, 12.026], [2.633, 1.403, 12.182], [7.448, 4.567, 10.612], [4.598, 0.019, 7.401], [3.506, 0.895, 5.1], [0.924, 6.164, 6.774], [7.426, 4.479, 6.156], [9.435, 8.549, 8.473], [10.165, 4.105, 10.784], [7.492, 8.999, 10.952], [1.912, 10.171, 6.704], [0.801, 6.593, 8.343], [9.848, 1.529, 6.107], [1.543, 3.78, 12.687], [8.69, 7.509, 14.231], [3.828, 8.836, 5.539], [7.513, 1.209, 11.727], [4.62, 3.964, 6.212], [9.466, 1.897, 16.503], [4.725, 4.73, 10.5], [10.28, 7.442, 9.337], [3.237, 8.404, 8.057], [5.99, 1.541, 13.665], [7.222, 8.182, 14.495], [3.821, 8.987, 18.336], [2.949, 10.409, 11.608], [7.57, 10.186, 7.356], [5.196, 4.83, 16.313], [2.565, 8.672, 6.583], [9.712, 10.299, 11.749], [9.697, 3.078, 6.514], [7.342, 2.176, 13.016], [5.405, 7.629, 11.764], [5.783, 8.489, 15.212], [2.15, 1.126, 5.982], [9.974, 0.565, 7.42], [9.91, 5.659, 6.39], [6.497, 2.114, 6.743], [3.223, 4.529, 9.931], [7.138, 0.727, 6.172], [8.255, 10.447, 11.051], [8.919, 4.444, 6.862], [8.658, 4.427, 8.48], [4.135, 9.626, 8.686], [6.147, 5.071, 9.756], [5.447, 9.086, 9.42], [1.256, 4.145, 11.142], [6.092, 4.233, 8.358], [1.66, 9.477, 12.428], [2.488, 2.455, 6.878], [8.942, 10.105, 8.238], [6.124, 3.7, 6.815], [1.508, 7.546, 6.1], [8.492, 1.073, 5.328], [6.387, 6.684, 9.586], [8.609, 0.423, 9.562], [9.249, 6.417, 10.019], [3.309, 4.565, 8.344], [6.03, 0.002, 5.227], [0.724, 1.404, 5.25], [2.281, 3.199, 10.252], [3.705, 2.474, 22.083], [5.455, 3.59, 22.364], [0.208, 5.0, 21.882], [5.448, 4.961, 23.833], [1.859, 6.282, 19.843], [7.301, 10.316, 19.737], [7.232, 5.173, 19.735], [7.208, 1.007, 23.473], [7.205, 10.251, 21.891], [9.125, 1.079, 19.648], [1.954, 10.211, 23.845], [5.457, 2.35, 18.641], [7.202, 7.724, 22.074], [5.522, 9.007, 20.144], [1.984, 9.012, 20.158], [8.956, 9.164, 20.31], [2.029, 7.77, 18.448], [3.713, 10.399, 19.832], [0.19, 5.072, 19.672], [1.968, 2.381, 18.693], [3.693, 5.001, 21.882], [8.786, 2.512, 18.304], [8.958, 3.589, 22.367], [8.951, 4.964, 23.834], [3.795, 6.564, 18.279], [0.336, 6.216, 17.684], [8.96, 10.212, 23.843], [5.455, 10.212, 23.847], [5.452, 8.842, 22.374], [3.695, 5.192, 19.77], [3.702, 10.25, 21.89], [2.074, 2.496, 16.59], [0.207, 2.474, 22.084], [3.698, 6.252, 23.467], [1.955, 3.592, 22.37], [0.219, 10.257, 19.741], [0.206, 10.252, 21.886], [0.201, 7.726, 22.077], [5.459, 2.154, 23.893], [1.947, 7.404, 23.897], [2.01, 3.829, 20.228], [5.036, 2.238, 16.455], [5.4, 3.82, 20.175], [3.706, 1.005, 23.473], [2.032, 7.846, 16.413], [8.853, 3.848, 20.174], [4.462, 8.218, 14.276], [1.958, 2.154, 23.901], [5.453, 7.402, 23.895], [0.164, 3.488, 18.426], [7.07, 3.779, 18.205], [7.2, 6.255, 23.463], [7.716, 4.476, 15.866], [7.198, 5.0, 21.878], [2.235, 8.879, 14.732], [8.953, 8.842, 22.37], [0.207, 1.003, 23.474], [5.518, 1.005, 20.131], [5.847, 10.091, 15.576], [8.962, 7.537, 17.943], [7.209, 2.475, 22.08], [8.948, 7.404, 23.894], [3.519, 2.829, 14.342], [1.91, 1.024, 20.195], [1.951, 8.842, 22.371], [3.7, 7.725, 22.083], [0.842, 0.744, 17.956], [1.313, 7.132, 14.14], [1.952, 4.962, 23.844], [8.956, 2.155, 23.9], [3.622, 3.811, 18.186], [0.201, 6.256, 23.467], [2.418, 5.187, 15.84], [3.668, 3.852, 16.15], [1.024, 1.886, 14.269], [9.017, 6.335, 19.583], [0.075, 8.7, 18.352], [7.077, 6.251, 17.9], [3.717, 1.296, 18.416], [5.515, 7.742, 16.587], [6.676, 4.96, 16.923], [9.386, 7.336, 15.765], [0.636, 1.233, 16.013], [3.204, 0.163, 15.022], [7.106, 1.228, 18.202], [8.471, 6.048, 13.58], [5.537, 6.379, 19.95], [4.833, 1.053, 15.029], [0.807, 6.189, 15.665], [5.423, 7.751, 18.498], [7.299, 8.766, 18.313], [0.664, 9.96, 15.39], [8.531, 4.252, 14.295], [4.715, 8.499, 12.733], [10.342, 4.733, 14.966], [8.704, 2.297, 13.924], [7.091, 3.785, 13.019]]}, "structure_after_r2SCAN": {"cell_angstrom": [10.5, 10.5, 29.0], "elements": "O Si O O O Si Si Si Si O O Si O O O O Si O O O O O O Si O Si O O O O O Si O O O O Si O O Si O O Si O Si Si O O O Si Si Si Si O Si Si O Si O O O Si Si O O O O O O O O O O Hf O O O Hf Hf Hf O O O Hf O O O O Hf Hf Hf Hf O Hf Hf O O O O O Hf Hf O O O Hf Hf Hf O O O O O O O Hf O O O O O O O Hf O O Hf Hf Hf O O Hf O O O O Hf O O O O O O Hf O Ta O O O O O O Be O Ta O O O O Ta Ta Ta O O Ta Be O O O", "tags": "1001110111111100000110001101011101111010101110000101000111010000011100012222111221212111111121221122212122212222111211122112121221112211221122121111111111111111111111111", "positions_angstrom": [[4.168, 9.769, 12.65], [4.524, 10.298, 5.763], [1.972, 4.996, 6.309], [3.257, 10.087, 10.062], [2.103, 5.371, 10.782], [2.071, 2.096, 13.27], [3.104, 3.962, 6.879], [8.917, 4.817, 10.014], [6.189, 8.025, 10.33], [0.442, 8.126, 10.586], [9.758, 7.937, 13.153], [0.102, 8.767, 12.035], [2.483, 1.146, 12.032], [7.442, 4.557, 10.623], [4.598, 0.019, 7.401], [3.506, 0.895, 5.1], [0.924, 6.164, 6.774], [7.426, 4.479, 6.156], [9.435, 8.549, 8.473], [10.162, 4.03, 10.753], [7.551, 8.813, 10.847], [1.912, 10.171, 6.704], [0.801, 6.593, 8.343], [9.848, 1.529, 6.107], [1.45, 3.465, 12.654], [8.804, 7.04, 14.149], [3.828, 8.836, 5.539], [7.393, 0.926, 11.658], [4.62, 3.964, 6.212], [9.545, 1.145, 16.344], [4.722, 4.679, 10.5], [10.257, 7.414, 9.31], [3.237, 8.404, 8.057], [5.946, 1.2, 13.659], [7.283, 7.614, 14.38], [3.909, 8.163, 18.185], [2.929, 10.152, 11.672], [7.57, 10.186, 7.356], [5.25, 4.093, 16.192], [2.565, 8.672, 6.583], [9.686, 10.084, 11.854], [9.697, 3.078, 6.514], [7.248, 1.848, 12.969], [5.307, 7.635, 11.581], [5.831, 7.862, 15.086], [2.15, 1.126, 5.982], [9.974, 0.565, 7.42], [9.91, 5.659, 6.39], [6.497, 2.114, 6.743], [3.22, 4.463, 9.934], [7.138, 0.727, 6.172], [8.289, 10.255, 11.039], [8.919, 4.444, 6.862], [8.658, 4.427, 8.48], [4.135, 9.626, 8.686], [6.14, 5.036, 9.756], [5.514, 9.089, 9.307], [1.249, 3.989, 11.133], [6.092, 4.233, 8.358], [1.699, 9.158, 12.435], [2.488, 2.455, 6.878], [8.942, 10.105, 8.238], [6.124, 3.7, 6.815], [1.508, 7.546, 6.1], [8.492, 1.073, 5.328], [6.371, 6.632, 9.495], [8.715, 0.355, 9.615], [9.249, 6.386, 10.017], [3.309, 4.565, 8.344], [6.03, 0.002, 5.227], [0.724, 1.404, 5.25], [2.302, 3.105, 10.207], [3.809, 1.514, 21.901], [5.559, 2.631, 22.183], [0.312, 4.041, 21.701], [5.552, 4.002, 23.652], [1.967, 5.4, 19.692], [7.38, 9.486, 19.548], [7.284, 4.279, 19.583], [7.312, 0.048, 23.292], [7.31, 9.291, 21.71], [9.194, 0.168, 19.501], [2.058, 9.252, 23.664], [5.543, 1.506, 18.411], [7.306, 6.765, 21.893], [5.628, 8.093, 19.986], [2.091, 8.128, 20.017], [9.054, 8.146, 20.009], [2.151, 6.928, 18.316], [3.814, 9.544, 19.662], [0.28, 4.224, 19.519], [2.077, 1.559, 18.534], [3.797, 4.042, 21.701], [8.881, 1.669, 18.162], [9.063, 2.63, 22.186], [9.056, 4.004, 23.653], [3.9, 5.732, 18.128], [0.378, 5.49, 17.606], [9.064, 9.252, 23.662], [5.56, 9.252, 23.666], [5.557, 7.882, 22.193], [3.79, 4.342, 19.625], [3.806, 9.29, 21.709], [2.129, 1.811, 16.471], [0.312, 1.515, 21.903], [3.803, 5.293, 23.286], [2.06, 2.632, 22.189], [0.36, 9.45, 19.564], [0.311, 9.292, 21.705], [0.305, 6.766, 21.896], [5.563, 1.195, 23.712], [2.052, 6.445, 23.716], [2.108, 2.944, 20.082], [4.984, 1.489, 16.27], [5.526, 2.904, 19.991], [3.81, 0.045, 23.292], [2.099, 7.17, 16.301], [8.916, 2.928, 20.001], [4.481, 7.688, 14.136], [2.062, 1.194, 23.719], [5.557, 6.442, 23.714], [0.253, 2.672, 18.288], [7.181, 2.977, 17.96], [7.304, 5.295, 23.282], [7.784, 4.136, 15.709], [7.302, 4.041, 21.697], [2.241, 8.23, 14.661], [9.057, 7.883, 22.189], [0.311, 0.043, 23.293], [5.622, 0.117, 19.917], [5.819, 9.486, 15.367], [9.086, 6.878, 18.09], [7.313, 1.516, 21.898], [9.053, 6.444, 23.713], [3.435, 2.307, 14.21], [2.015, 0.153, 20.039], [2.055, 7.883, 22.189], [3.805, 6.765, 21.902], [0.904, -0.009, 17.8], [1.314, 6.508, 14.027], [2.056, 4.003, 23.663], [9.06, 1.195, 23.719], [3.713, 3.005, 18.059], [0.305, 5.296, 23.286], [2.412, 4.53, 15.81], [3.675, 3.192, 16.033], [0.944, 1.372, 14.143], [9.072, 5.437, 19.504], [0.269, 7.958, 18.178], [7.054, 5.497, 17.859], [3.803, 0.47, 18.27], [5.582, 7.04, 16.417], [6.711, 4.266, 16.79], [9.493, 6.762, 15.66], [0.727, 0.523, 15.838], [3.032, -0.422, 15.123], [7.206, 0.412, 18.024], [8.669, 5.625, 13.369], [5.59, 5.488, 19.86], [4.725, 0.378, 14.8], [0.795, 5.569, 15.562], [5.521, 6.883, 18.353], [7.347, 8.019, 18.118], [0.609, 9.262, 15.205], [8.561, 3.857, 14.139], [4.697, 8.306, 12.712], [10.385, 4.103, 14.868], [8.639, 1.906, 13.828], [7.042, 3.454, 12.923]]}, "run_times": ["melt and quench of 2 cells with the learned potential PET-MAD, 64 runs (169 atoms): 2,091 to 5,476 s each on 4 vCPUs (AMD EPYC, Intel Xeon).", "r²SCAN relaxation, 128 runs (169 atoms): 141 to 1,250 s each on 16 vCPUs (AMD EPYC, Intel Xeon).", "HSE06 single point, 4 runs (169 atoms): 439 to 1,078 s each on 16 vCPUs (AMD EPYC, Intel Xeon)."]}